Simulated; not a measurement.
{"formula": "TbDySi2O7", "space_group": "C2", "property": "electric field gradients and quadrupole couplings", "method": {"name": "r²SCAN", "program": "our DFT code", "known_error": "In our tests on 74 crystals, 83 quadrupole couplings of various elements lay typically 10% from the measured ones, and within 25% four times in five, though small ones can be far off."}, "notes": ["The gradients are for atoms at rest. Vzz is the tensor's principal value of largest size. A coupling is the size of eQVzz/h, for the isotope's tabulated quadrupole moment Q (Stone, IAEA, INDC(NDS)-0833, 2021). A site's number counts its element's sites in the structure's order.", "Any hyperfine field from the 4f moments of Tb and Dy is left out.", "The remaining notes are on the crystal's structure and ground state.", "Tb and Dy are calculated as trivalent, with their 4f electrons held in the core, so those moments and levels are left out. Their PAW files are pslibrary's, regenerated with an added f projector that was set by agreement with VASP.", "Tb's filled 4f level can really lie above the anions' bands, and narrow the gap greatly.", "The gap in r²SCAN is usually too narrow, unless a real 4f level lies inside it."], "structure": {"cell": {"a": 6.895, "b": 9.001, "c": 4.736, "beta": 101.68}, "sites": [["Tb", "2a", 0, 0, 0], ["Dy", "2a", 0, 0.3879, 0], ["Si", "4c", 0.2181, 0.6951, 0.4135], ["O", "2b", 0, 0.6992, 0.5], ["O", "4c", 0.1205, 0.1947, 0.2856], ["O", "4c", 0.2342, 0.5458, 0.224], ["O", "4c", 0.2386, 0.8431, 0.2226]], "relaxed_in": "r²SCAN", "starting_structure": "a calculated one from the Alexandria database"}, "values": {"sites": {"Tb": {"Vzz_1e21_V_per_m2": null}, "Dy": {"Vzz_1e21_V_per_m2": null}, "Si": {"Vzz_1e21_V_per_m2": 2.13, "asymmetry": 0.35}, "O1": {"Vzz_1e21_V_per_m2": 9.27, "asymmetry": 0.13, "Vzz_axis": "towards a neighbouring Si", "isotope": "17O", "quadrupole_coupling_size_MHz": 5.74, "highest_NQR_line_MHz": 1.72}, "O2": {"Vzz_1e21_V_per_m2": 5.42, "asymmetry": 0.64, "Vzz_axis": "towards a neighbouring Si", "isotope": "17O", "quadrupole_coupling_size_MHz": 3.36, "highest_NQR_line_MHz": 0.942}, "O3": {"Vzz_1e21_V_per_m2": 4.86, "asymmetry": 0.22, "Vzz_axis": "towards a neighbouring Si", "isotope": "17O", "quadrupole_coupling_size_MHz": 3.01, "highest_NQR_line_MHz": 0.895}, "O4": {"Vzz_1e21_V_per_m2": 4.87, "asymmetry": 0.19, "Vzz_axis": "towards a neighbouring Si", "isotope": "17O", "quadrupole_coupling_size_MHz": 3.01, "highest_NQR_line_MHz": 0.898}}}, "ground_state": {"method": "r²SCAN", "program": "our DFT code", "energy_above_hull_meV_per_atom": 2, "magnetic_order_without_4f_moments": "none"}, "notes_on_the_results": {"notes": ["In 10²¹ V/m², Vzz comes out as +20.5 (asymmetry 0.58) at Tb and +19.3 (asymmetry 0.62) at Dy. That isn't given as a value, since the 4f electrons are frozen as a round shell, which leaves out their own gradient.", "By Löwdin's projections, O1's p orbital along the axis of Vzz holds 1.59 electrons, and the two across it 1.82 each on average; O2's p orbital along the axis of Vzz holds 1.62 electrons, and the two across it 1.75 each on average; O4's p orbital along the axis of Vzz holds 1.63 electrons, and the two across it 1.75 each on average. These counts move charge from anions to cations, so they compare only between sites with like neighbours, and to about 0.03 electron. In our tests such counts followed large changes of a gradient, but not always those of about 10%."]}, "run_times": {"this_property": ["Our DFT code, r²SCAN single point with electric field gradients (11 atoms, 288 k-points): 40 s on 4 vCPUs (Intel Xeon).", "Our DFT code, r²SCAN single point (11 atoms, 288 k-points): 52 s on 4 vCPUs (Intel Xeon).", "Together these used 6.1 vCPU-minutes."]}}